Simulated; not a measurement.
{"formula": "ScAgZn4", "space_group": "F-43m", "property": "orbital make-up of the electronic states", "method": {"name": "r²SCAN, with Löwdin's projections of the states", "program": "our DFT code", "known_error": "In our tests on 61 crystals, our DFT code and VASP agreed within 0.05 eV on a centre and 1 point on a share nine times in ten, but another choice of orbitals often changes a share by 10 to 60% of itself, and typically moves a centre by 0.1 eV, or by 0.3 for an early metal's d and 0.7 for a metal's p."}, "notes": ["Our DFT code projects the states on free atoms' orbitals, made orthogonal by Löwdin's method, and our own script averages over energy, so counts and shares are approximate.", "A shell's centre is the mean energy of the middle 80% of its filled states, over all its element's atoms, and its marks are the means around their 10% and 90% points. Its count includes its share of the bonds, so a formally empty shell has one too.", "In our tests against measurement (in arXiv:1505.05245 and arXiv:2007.11150), r²SCAN put the d states of Zn and Cd 1.6 to 3.2 eV too high.", "Energies are from the Fermi level, and states are counted down to −12 eV, or −17 for Sc 3d and Zn 3d. A shell may have gaps between its marks, so its centre is a mean and needn't be a level. Weight in a distant band can pull a mark far out, and the centre too.", "Densities of states are of both spins, and are converged to about 5%, except beside narrow peaks and in dips. Those at the Fermi level are averaged over about 0.1 eV, so beside a steep edge they take in its tail.", "The d shell of Sc is wide enough to take in part of the neighbours' states, so its weight in the filled states and at the Fermi level can be too high."], "caution": "Some of these results are doubtful; see the notes after them.", "values": {"filled_shells": {"Sc 3d": {"electrons_per_atom": 2.2, "centre_eV": -2.08, "lower_mark_eV": -6.4, "upper_mark_eV": -0.2}, "Ag 4d": {"electrons_per_atom": 9.8, "centre_eV": -5.29, "lower_mark_eV": -6.1, "upper_mark_eV": -4.5}, "Zn 3d": {"electrons_per_atom": 10.0, "centre_eV": -7.95, "lower_mark_eV": -8.5, "upper_mark_eV": -7.4}}, "states_at_the_fermi_level_per_eV_per_atom": 0.55, "mean_states_per_eV_per_atom_in_ranges_from_the_fermi_level": {"−1.5 to 0 eV": 0.29, "−0.3 to 0 eV": 0.53, "0 to 0.3 eV": 0.62, "0 to 1.5 eV": 0.71}, "shares_at_the_fermi_level_percent": {"Sc 3d": 49, "Ag 4d": 3, "Zn 3d": 2, "the rest": 46}, "states_at_the_fermi_level_per_eV_per_atom_of_its_element": {"Sc 3d": 1.62, "Ag 4d": 0.11, "Zn 3d": 0.013}}, "structure": {"cell": {"a": 7.244}, "sites": [["Sc", "4a", 0, 0, 0], ["Ag", "4c", 0.25, 0.25, 0.25], ["Zn", "16e", 0.6255, 0.6255, 0.6255]], "relaxed_in": "r²SCAN", "starting_structure": "a calculated one from the Alexandria database"}, "ground_state": {"method": "r²SCAN", "program": "our DFT code", "energy_above_hull_meV_per_atom": 67, "magnetic_order": "none"}, "notes_on_the_results": {"notes": ["Within 1.5 eV of the Fermi level the density of states, per eV and atom and averaged over about 0.1 eV, is highest (1.38) at the upper end of that range. Within 1.5 eV of the Fermi level it is lowest (0.087) at −0.85 eV.", "The rest of the states lies in shells that aren't named, such as most elements' outer s, or in no orbital, as between the atoms. At the Fermi level it is so large that the named shells are a poor description. Most metals' empty p shells aren't projected on, so their neighbours' counts and shares take in part of that weight."]}, "run_times": {"this_property": ["Our DFT code, r²SCAN single point with density of states (6 atoms, 9×9×9 k-mesh, 16×16×16 k-mesh for the density of states): 31 s on 4 vCPUs (Intel Xeon)."]}}